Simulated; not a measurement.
{"film": "amorphous In–Ga oxide (In:Ga = 3:1)", "defect": "one added H", "method": "Plane-wave PAW DFT in VASP 6.6.1, with the potentials In_d, Ga_d_GW, Zn, O and H, at 450 eV, in a periodic amorphous cell of about 72 metal atoms, made self-consistent at the one k-point (¼, ¼, ¼). Each run begins with a rough one in PBEsol, which in a charged cell gives a BRMIX warning, as it starts from neutral atoms. Every run is a single point at a structure that r²SCAN relaxed in our DFT code, in a cell that a learned potential had quenched. A defect's structure is a minimum from a search about one site. It needn't be the lowest there, nor its charge the stable one. The cell has one defect for about 100 O, and a uniform background cancels any charge. Its O are matched to the perfect film's by the least movement, which also names any vacant site, and a distance from the defect is from the nearest of that site and its H. r²SCAN and LAK are meta-GGAs, and HSE06 is a screened hybrid. A quadrupole coupling, as NMR sees it, is C_Q = eQV_zz/h, where V_zz is the largest principal value in size of the electric field gradient at the nucleus, with the atoms at rest and no spin. η is that tensor's asymmetry, from 0 to 1, and near 1 the sign of C_Q means little. Q is 2.85783 for ²H, −25.58 for ¹⁷O, 772 for ¹¹⁵In, 107 for ⁷¹Ga and 122 for ⁶⁷Zn, in mb (Pyykkö, Mol. Phys. 116, 1328, 2018), the last good to 8%. The cores are frozen, so their polarisation is left out. The atoms described are any H, any hydroxyl's O, the nearest metal to any H on metal and, where electrons are trapped, the nearby metal or pair of metals whose spheres gain most s electrons in r²SCAN. Beside an H, those must also match the metals that hold the electrons in our DFT code. If that leaves no O or no metal, the most changed one is added, which is that within 4 Å whose 1s level the defect moves most, up or down. In, Ga and Zn count as bonded to O within 2.65, 2.35 and 2.5 Å, and to H within 2.45, 2.2 and 2.25, and H to O within 1.3.", "film's_making": "The film is modelled by 8 cubic, periodic and stoichiometric cells of 180 atoms, with no surface and no hydrogen of their own. A learned potential cooled each from a melt, at 10 K/ps from 1,900 to 700 K, at no pressure. r²SCAN relaxed the cells to zero pressure, though a cube keeps a shear stress of about 1 GPa, and aged them: it put a vacancy (neutral, and +2) or a proton at each O, or a hydride beside each metal atom, relaxed, undid that and relaxed again, and kept any form that was over 0.04 eV lower with no O–O or metal–metal bond. A wider search can still find lower ones. A sputtered or ALD film isn't made so, and its structure may differ.", "known_errors": "Against PySCF's r²SCAN with all electrons in 11 small molecules, the gradients at In, Ga and Zn were on average 10 to 12% too small with the usual potentials, and 2 to 4% with semicore ones, which free the next s and p shells. With either they were about 4% too small at O, and 3% too large at H. In four cells of amorphous InGaZnO₄, semicore potentials raised In's by 10%, Ga's by 9% and Zn's by 4%. No value here is corrected for that. In five defects' cells with the usual potentials, a cutoff of 600 eV or four k-points moved an element's in r²SCAN by under 1% on average. No larger cell was tried, and no second code has repeated a film.", "lab_check": "Against seven measured couplings of Zn, Ga and O in crystalline oxides and hydroxides, r²SCAN's median miss was 20%, which misses our bar of 15%, LAK's 20% and HSE06's 18%. r²SCAN's were 20 to 26% too small at three Ga, 43% at the one Zn, and up to 17% too large at three O. With semicore potentials, which we tried afterwards, its median miss was 18%. We found none at In or H, or in a film.", "series": "Quadrupole couplings: added H atoms in amorphous In–Ga oxide (In:Ga = 3:1)", "cell": {"name": "cell 5, site 89", "atoms_with_no_defect": "In54 Ga18 O108", "side_Å": 13.21, "film's_density_g/cm³": 6.51}, "charge": "−1", "hydrogen_is": "a hydroxyl", "atoms_within_4_Å_of_the_defect_or_described_below,_by_their_numbers_in_this_cell,_xyz_in_Å": "H 180: 0.00 0.00 0.00; O 123: 0.58 -0.66 -0.41; O 144: -1.96 0.36 -0.77; O 112: 1.23 0.79 1.97; In 23: 2.37 -0.40 0.75; In 44: -0.88 -0.78 -2.26; O 89: -1.12 -1.47 2.00; In 10: -0.04 -2.70 0.57; In 35: -2.74 -0.39 1.05; O 140: -1.07 -2.67 -1.29; In 6: -0.11 -0.10 3.31; O 117: 0.40 0.61 -3.24; O 136: -1.94 1.09 2.58; O 79: 1.87 -2.38 1.61; O 95: 3.38 0.41 -0.97; O 179: 0.08 3.25 1.49; In 36: 2.19 1.35 -2.52; In 29: -1.00 3.57 -0.25; O 120: 1.83 3.13 -1.49; O 168: 2.10 -2.12 -2.56; In 46: 0.30 4.67 -2.30", "about_this_form": ["In r²SCAN this form's highest filled level lies over the conduction edge or within 0.3 eV of it, so in a larger cell the band may take its electrons.", "Its H is bonded as at charge +1, and metals nearby trap the two further electrons. Except in Ga-rich films with no In, such forms nearly always lie over their site's form at +1 in HSE06, even with the Fermi level at the conduction edge.", "The film doesn't go back once this defect is undone, so its changes include a lasting rearrangement."], "nuclei": [{"nucleus": "²H of atom 180", "is": "a hydroxyl's H", "neighbours_(and_how_many_O_each_metal_has)": "nearest O at 0.975 and 2.14 Å; its O has In at 2.15 Å (5 O), In at 2.34 Å (6 O), In at 2.37 Å (6 O)", "C_Q_MHz": {"r²SCAN": 0.272, "LAK": 0.271, "HSE06": 0.274}, "η": {"r²SCAN": 0.01, "LAK": 0.01, "HSE06": 0.01}}, {"nucleus": "¹⁷O of atom 123", "is": "a hydroxyl's O", "neighbours_(and_how_many_O_each_metal_has)": "In at 2.15 Å (5 O), In at 2.34 Å (6 O), In at 2.37 Å (6 O); H at 0.975 Å", "from_the_defect_Å": 0.98, "in_the_perfect_film": "In at 2.15 Å (5 O), In at 2.20 Å (5 O), In at 2.24 Å (6 O), In at 2.26 Å (6 O)", "moved_from_there_Å": 1.08, "in_the_perfect_film_in_r²SCAN": {"C_Q_MHz": 1.82, "η": 0.89}, "C_Q_MHz": {"r²SCAN": -5.64, "LAK": -5.99, "HSE06": -5.59}, "η": {"r²SCAN": 0.4, "LAK": 0.32, "HSE06": 0.44}}, {"nucleus": "¹¹⁵In of atom 29", "is": "a metal with a share of the trapped electrons", "neighbours": "O at 2.08, 2.08 and 2.31 Å; nearest metal In at 2.66 Å", "from_the_defect_Å": 3.72, "in_the_perfect_film": "O at 2.05, 2.20, 2.20, 2.27 and 2.30 Å; nearest metal In at 3.15 Å", "moved_from_there_Å": 1.75, "s_electrons_gained_in_r²SCAN": 0.22, "in_the_perfect_film_in_r²SCAN": {"C_Q_MHz": -300, "η": 0.92}, "C_Q_MHz": {"r²SCAN": 565, "LAK": 559, "HSE06": 594}, "η": {"r²SCAN": 0.49, "LAK": 0.54, "HSE06": 0.52}}, {"nucleus": "¹¹⁵In of atom 46", "is": "a metal with a share of the trapped electrons", "neighbours": "O at 2.06, 2.10, 2.24 and 2.32 Å; nearest metal In at 2.66 Å", "from_the_defect_Å": 5.21, "in_the_perfect_film": "O at 2.07, 2.09, 2.15, 2.20 and 2.21 Å; nearest metal In at 3.28 Å", "moved_from_there_Å": 0.31, "s_electrons_gained_in_r²SCAN": 0.1, "in_the_perfect_film_in_r²SCAN": {"C_Q_MHz": -232, "η": 0.97}, "C_Q_MHz": {"r²SCAN": 190, "LAK": 199, "HSE06": 205}, "η": {"r²SCAN": 0.5, "LAK": 0.47, "HSE06": 0.45}}], "other_atoms_within_4_Å": {"columns": "the atom (and its neighbours), its distance from the defect in Å, C_Q in MHz in the perfect film in r²SCAN, the same here in r²SCAN, LAK and HSE06, and η here in r²SCAN", "rows": ["O 144 (In3, was In4) 2.14 -1.51 3.98 3.60 4.30 0.70", "O 112 (In3) 2.46 4.00 5.96 5.56 6.23 0.01", "In 23 (5 O) 2.52 214 181 178 189 0.79", "In 44 (6 O) 2.55 -176 -191 -189 -200 0.95", "O 89 (In4) 2.72 -1.70 -1.89 -1.85 -1.91 0.51", "In 10 (6 O, was 5 O) 2.76 -147 -118 -117 -125 0.81", "In 35 (6 O) 2.96 -114 -113 -112 -119 0.65", "O 140 (In4) 3.15 3.20 -2.54 -2.40 -2.66 0.82", "In 6 (6 O) 3.31 115 159 157 168 0.49", "O 117 (In3, was In4) 3.32 1.15 -2.86 -2.58 3.11 0.99", "O 136 (In3Ga) 3.41 1.76 2.37 2.27 2.40 0.44", "O 79 (In3Ga) 3.43 -3.24 -3.09 -2.99 -3.18 0.69", "O 95 (In3Ga) 3.54 1.76 2.19 2.06 2.28 0.13", "O 179 (In2Ga) 3.57 4.89 5.49 5.16 5.73 0.41", "In 36 (5 O, was 6 O) 3.60 113 139 137 148 0.94", "O 120 (In2Ga) 3.92 4.11 4.53 4.17 4.76 0.81", "O 168 (In3) 3.93 3.04 4.00 3.64 4.23 0.46"]}, "run_times": ["r²SCAN ground state, with core levels and field gradients, in VASP, 2 runs (180 to 181 atoms): 562 to 771 s each on 16 vCPUs (AMD EPYC).", "LAK ground state, with core levels and field gradients, in VASP (181 atoms): 844 s on 16 vCPUs (Intel Xeon).", "HSE06 ground state, with core levels and field gradients, in VASP (181 atoms): 3,348 s on 16 vCPUs (AMD EPYC)."]}